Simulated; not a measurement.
{"series": "Core levels after a step on α-cristobalite SiO₂(101) with 4.9 single silanols per nm²: first AlL₃ binds at O–H and loses L as HL; and in this step H₂O replaces the grafted group's L with OH, releasing HL", "what_changes": "the ligand L", "about": "These values are gathered from the members' own records, and the series may have further members that aren't given here. A pair of members is compared in the methods that have both. The methods disagree on it if two put it in opposite orders, each by more than any stated margin, and it's otherwise too close to tell if one is within that margin. Signs are counted likewise. A percentage is null where the mean size is within the margin. Agreement between methods doesn't show that they're right.", "quantities": [{"quantity": "Al 2p3/2 binding energy from the clean face's vacuum level, in eV", "methods_and_checks": ["Plane-wave PAW DFT in VASP 6.6.1, as the difference of total energies with and without a core hole, corrected on a surface for the hole's periodic images. Each functional takes the same structure, which r²SCAN+rVV10 in our DFT code relaxed, mostly from a learned potential's proposal. Each element's binding energies are tied to one measured line, so the functionals' agreement on their size shows little, and it's their changes between members that test them. The runs have a frozen core, and on our test molecules r²SCAN's 2p shifts of Al, Si, P and S were on average 6 to 7% larger than all-electron PySCF's, by up to 0.6 eV, and some metals' were off by as large a share or more. A small shift whose initial- and final-state parts nearly cancel can be off by a larger one. A member with unlike atoms of an element gives the sort that its note names. Unless the quantity names an element, that atom can be of another element from one member to the next, as the one that binds comes first. Outside metals each face has its own zero, its vacuum level, so a change of binding energy between faces includes that of their potentials, and spectra wouldn't show it as it stands. Members can differ in their site and coverage, and their own records have the known errors."], "members": [{"member": "Cl", "note": "2p3/2 of Al in AlClHO, bonded to O and Cl, and to 2 O of the surface; its sort is unchecked against measurements", "r²SCAN": 80.73, "HSE06": 80.71, "PBEsol": 80.51}, {"member": "Et", "note": "2p3/2 of Al in C2H6AlO, bonded to O and C, and to 2 O of the surface; its sort is unchecked against measurements", "r²SCAN": 79.53, "HSE06": 79.51, "PBEsol": 79.38}, {"member": "Me", "note": "2p3/2 of Al in CH4AlO, bonded to O and C, and to 2 O of the surface; its sort is unchecked against measurements", "r²SCAN": 79.66, "HSE06": 79.63, "PBEsol": 79.51}], "agreement": {"margin": 0.1, "all methods": {"on_each_member's_sign": {"agree": 3, "disagree": 0}, "on_each_pair's_order": {"agree": 3, "disagree": 0}}, "HSE06 against r²SCAN": {"on_each_member's_sign": {"agree": 3, "disagree": 0}, "on_each_pair's_order": {"agree": 3, "disagree": 0}, "mean_difference": -0.0233, "mean_absolute_difference_as_percent_of_the_mean_size": 0.0, "mean_absolute_difference_in_changes_between_members_as_percent_of_their_mean_size": 0.8}, "PBEsol against r²SCAN": {"on_each_member's_sign": {"agree": 3, "disagree": 0}, "on_each_pair's_order": {"agree": 3, "disagree": 0}, "mean_difference": -0.173, "mean_absolute_difference_as_percent_of_the_mean_size": 0.2, "mean_absolute_difference_in_changes_between_members_as_percent_of_their_mean_size": 5.8}}}, {"quantity": "O 1s binding energy from the clean face's vacuum level, in eV", "methods_and_checks": ["Plane-wave PAW DFT in VASP 6.6.1, as the difference of total energies with and without a core hole, corrected on a surface for the hole's periodic images. Each functional takes the same structure, which r²SCAN+rVV10 in our DFT code relaxed, mostly from a learned potential's proposal. Each element's binding energies are tied to one measured line, so the functionals' agreement on their size shows little, and it's their changes between members that test them. The runs have a frozen core, and on our test molecules r²SCAN's 2p shifts of Al, Si, P and S were on average 6 to 7% larger than all-electron PySCF's, by up to 0.6 eV, and some metals' were off by as large a share or more. A small shift whose initial- and final-state parts nearly cancel can be off by a larger one. A member with unlike atoms of an element gives the sort that its note names. Unless the quantity names an element, that atom can be of another element from one member to the next, as the one that binds comes first. Outside metals each face has its own zero, its vacuum level, so a change of binding energy between faces includes that of their potentials, and spectra wouldn't show it as it stands. Members can differ in their site and coverage, and their own records have the known errors."], "members": [{"member": "Cl", "note": "1s of O in AlClHO, bonded to H and Al; its sort is unchecked against measurements", "r²SCAN": 538.04, "HSE06": 538.0, "PBEsol": 538.06}, {"member": "Et", "note": "1s of O in C2H6AlO, bonded to H and Al; its sort is unchecked against measurements", "r²SCAN": 537.68, "HSE06": 537.63, "PBEsol": 537.69}, {"member": "Me", "note": "1s of O in CH4AlO, bonded to H and Al; its sort is unchecked against measurements", "r²SCAN": 537.72, "HSE06": 537.66, "PBEsol": 537.74}], "agreement": {"margin": 0.1, "all methods": {"on_each_member's_sign": {"agree": 3, "disagree": 0}, "on_each_pair's_order": {"agree": 2, "disagree": 0, "too_close_to_tell": 1}}, "HSE06 against r²SCAN": {"on_each_member's_sign": {"agree": 3, "disagree": 0}, "on_each_pair's_order": {"agree": 2, "disagree": 0, "too_close_to_tell": 1}, "mean_difference": -0.05, "mean_absolute_difference_as_percent_of_the_mean_size": 0.0, "mean_absolute_difference_in_changes_between_members_as_percent_of_their_mean_size": 5.6}, "PBEsol against r²SCAN": {"on_each_member's_sign": {"agree": 3, "disagree": 0}, "on_each_pair's_order": {"agree": 2, "disagree": 0, "too_close_to_tell": 1}, "mean_difference": 0.0167, "mean_absolute_difference_as_percent_of_the_mean_size": 0.0, "mean_absolute_difference_in_changes_between_members_as_percent_of_their_mean_size": 2.8}}}, {"quantity": "shift from the substrate's own line, of a surface atom that the species has changed, in eV", "methods_and_checks": ["Plane-wave PAW DFT in VASP 6.6.1, as the difference of total energies with and without a core hole, corrected on a surface for the hole's periodic images. Each functional takes the same structure, which r²SCAN+rVV10 in our DFT code relaxed, mostly from a learned potential's proposal. Each element's binding energies are tied to one measured line, so the functionals' agreement on their size shows little, and it's their changes between members that test them. The runs have a frozen core, and on our test molecules r²SCAN's 2p shifts of Al, Si, P and S were on average 6 to 7% larger than all-electron PySCF's, by up to 0.6 eV, and some metals' were off by as large a share or more. A small shift whose initial- and final-state parts nearly cancel can be off by a larger one. A member with unlike atoms of an element gives the sort that its note names. Unless the quantity names an element, that atom can be of another element from one member to the next, as the one that binds comes first. Outside metals each face has its own zero, its vacuum level, so a change of binding energy between faces includes that of their potentials, and spectra wouldn't show it as it stands. Members can differ in their site and coverage, and their own records have the known errors."], "members": [{"member": "Cl", "note": "1s of surface O bonded to Si, and to Al of the species; its sort is unchecked against measurements", "r²SCAN": -0.88, "HSE06": -0.9, "PBEsol": -0.84}, {"member": "Et", "note": "1s of surface O bonded to Si, and to Al of the species; its sort is unchecked against measurements", "r²SCAN": -1.21, "HSE06": -1.25, "PBEsol": -1.17}, {"member": "Me", "note": "1s of surface O bonded to Si, and to Al of the species; its sort is unchecked against measurements", "r²SCAN": -1.18, "HSE06": -1.21, "PBEsol": -1.13}], "agreement": {"margin": 0.1, "all methods": {"on_each_member's_sign": {"agree": 3, "disagree": 0}, "on_each_pair's_order": {"agree": 2, "disagree": 0, "too_close_to_tell": 1}}, "HSE06 against r²SCAN": {"on_each_member's_sign": {"agree": 3, "disagree": 0}, "on_each_pair's_order": {"agree": 2, "disagree": 0, "too_close_to_tell": 1}, "mean_difference": -0.03, "mean_absolute_difference_as_percent_of_the_mean_size": 2.8, "mean_absolute_difference_in_changes_between_members_as_percent_of_their_mean_size": 6.1}, "PBEsol against r²SCAN": {"on_each_member's_sign": {"agree": 3, "disagree": 0}, "on_each_pair's_order": {"agree": 2, "disagree": 0, "too_close_to_tell": 1}, "mean_difference": 0.0433, "mean_absolute_difference_as_percent_of_the_mean_size": 4.0, "mean_absolute_difference_in_changes_between_members_as_percent_of_their_mean_size": 3.0}}}, {"quantity": "C 1s binding energy from the clean face's vacuum level, in eV", "methods_and_checks": ["Plane-wave PAW DFT in VASP 6.6.1, as the difference of total energies with and without a core hole, corrected on a surface for the hole's periodic images. Each functional takes the same structure, which r²SCAN+rVV10 in our DFT code relaxed, mostly from a learned potential's proposal. Each element's binding energies are tied to one measured line, so the functionals' agreement on their size shows little, and it's their changes between members that test them. The runs have a frozen core, and on our test molecules r²SCAN's 2p shifts of Al, Si, P and S were on average 6 to 7% larger than all-electron PySCF's, by up to 0.6 eV, and some metals' were off by as large a share or more. A small shift whose initial- and final-state parts nearly cancel can be off by a larger one. A member with unlike atoms of an element gives the sort that its note names. Unless the quantity names an element, that atom can be of another element from one member to the next, as the one that binds comes first. Outside metals each face has its own zero, its vacuum level, so a change of binding energy between faces includes that of their potentials, and spectra wouldn't show it as it stands. Members can differ in their site and coverage, and their own records have the known errors."], "members": [{"member": "Et", "note": "1s of C in C2H6AlO, bonded to 2 H, C and Al; its sort is unchecked against measurements", "r²SCAN": 289.06, "HSE06": 289.13, "PBEsol": 289.19}, {"member": "Me", "note": "1s of C in CH4AlO, bonded to 3 H and Al; its sort is unchecked against measurements", "r²SCAN": 289.11, "HSE06": 289.16, "PBEsol": 289.21}], "agreement": {"margin": 0.1, "all methods": {"on_each_member's_sign": {"agree": 2, "disagree": 0}, "on_each_pair's_order": {"agree": 0, "disagree": 0, "too_close_to_tell": 1}}, "HSE06 against r²SCAN": {"on_each_member's_sign": {"agree": 2, "disagree": 0}, "on_each_pair's_order": {"agree": 0, "disagree": 0, "too_close_to_tell": 1}, "mean_difference": 0.06, "mean_absolute_difference_as_percent_of_the_mean_size": 0.0, "mean_absolute_difference_in_changes_between_members_as_percent_of_their_mean_size": null}, "PBEsol against r²SCAN": {"on_each_member's_sign": {"agree": 2, "disagree": 0}, "on_each_pair's_order": {"agree": 0, "disagree": 0, "too_close_to_tell": 1}, "mean_difference": 0.115, "mean_absolute_difference_as_percent_of_the_mean_size": 0.0, "mean_absolute_difference_in_changes_between_members_as_percent_of_their_mean_size": null}}}]}